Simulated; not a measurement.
{"formula": "Ni(NO3)2", "space_group": "Pa-3", "property": "infrared spectrum", "method": {"name": "r²SCAN+U (U = 2.4 eV on Ni), from the harmonic vibrations at Γ and the Born charges, with those charges from Berry phases, and with the electronic permittivity in HSE06", "program": "dft", "known_error": "In our tests of r²SCAN on 200 measured infrared and Raman lines of 41 crystals, half of the frequencies were within 1.6% and nine in ten within 7%, soft ones worst, but no intensity was compared with a measurement; none of those tests was on a magnet."}, "notes": ["In our tests HSE06's electronic permittivity was 5% below the measured one in MnO, and 7 to 25% below PBEsol+U's in four oxides.", "By symmetry, the optical modes are 4Ag + 4Eg + 12Tg, seen in Raman spectra alone; 14Tu, seen in infrared spectra alone; and 5Au + 5Eu, seen in neither.", "Only a few kinds of bond are examined in naming a mode's motion, so it may also stretch others.", "The lines are at their harmonic, transverse frequencies. Stability away from Γ wasn't calculated. Intensities are areas, averaged over directions and for a mole of the formula as it's written. A relative one has the largest as 100, and is null where symmetry forbids the line. Only the main shares of the kinetic energy are given.", "The remaining notes are on the crystal's structure and ground state.", "In our tests on oxides of divalent Mn or Ni, the gap in r²SCAN with a U was mostly too narrow, by up to 1.8 eV.", "r²SCAN+U can choose the wrong magnetic order, or give one to a crystal that really has none."], "caution": "The crystal's structure or ground state is in some doubt; see the notes after the results.", "values": {"infrared_active_lines": 14, "strongest_line_cm-1": 1378, "its_intensity_km_per_mol": 4959, "total_intensity_km_per_mol": 5509, "highest_polar_longitudinal_frequency_cm-1": 1483, "lines": [{"frequency_cm-1": 104, "symmetry": "Eu", "relative_intensity": null, "raman_active": false, "kinetic_energy": "O 55%, Ni 38%"}, {"frequency_cm-1": 112, "symmetry": "Tu", "relative_intensity": 0, "raman_active": false, "kinetic_energy": "O 63%, Ni 29%"}, {"frequency_cm-1": 122, "symmetry": "Ag", "relative_intensity": null, "raman_active": true, "kinetic_energy": "O 78%, N 22%", "motion": "shifts NO₃ groups"}, {"frequency_cm-1": 122, "symmetry": "Au", "relative_intensity": null, "raman_active": false, "kinetic_energy": "O 51%, Ni 45%"}, {"frequency_cm-1": 131, "symmetry": "Tg", "relative_intensity": null, "raman_active": true, "kinetic_energy": "O 89%"}, {"frequency_cm-1": 158, "symmetry": "Eg", "relative_intensity": null, "raman_active": true, "kinetic_energy": "O 88%", "motion": "shifts NO₃ groups"}, {"frequency_cm-1": 162, "symmetry": "Tg", "relative_intensity": null, "raman_active": true, "kinetic_energy": "O 83%, N 17%", "motion": "shifts NO₃ groups"}, {"frequency_cm-1": 164, "symmetry": "Tu", "relative_intensity": 0, "raman_active": false, "kinetic_energy": "O 59%, Ni 41%", "motion": "turns NO₃ groups"}, {"frequency_cm-1": 172, "symmetry": "Au", "relative_intensity": null, "raman_active": false, "kinetic_energy": "O 68%, N 19%", "motion": "shifts NO₃ groups"}, {"frequency_cm-1": 180, "symmetry": "Tu", "relative_intensity": 0, "raman_active": false, "kinetic_energy": "O 52%, Ni 40%"}, {"frequency_cm-1": 180, "symmetry": "Tg", "relative_intensity": null, "raman_active": true, "kinetic_energy": "O 97%", "motion": "turns NO₃ groups"}, {"frequency_cm-1": 190, "symmetry": "Tu", "relative_intensity": 2, "raman_active": false, "kinetic_energy": "O 60%, Ni 28%"}, {"frequency_cm-1": 208, "symmetry": "Eu", "relative_intensity": null, "raman_active": false, "kinetic_energy": "O 52%, Ni 48%"}, {"frequency_cm-1": 214, "symmetry": "Tg", "relative_intensity": null, "raman_active": true, "kinetic_energy": "O 86%", "motion": "shifts NO₃ groups"}, {"frequency_cm-1": 230, "symmetry": "Tu", "relative_intensity": 0, "raman_active": false, "kinetic_energy": "O 74%, Ni 26%", "motion": "turns NO₃ groups"}, {"frequency_cm-1": 232, "symmetry": "Eg", "relative_intensity": null, "raman_active": true, "kinetic_energy": "O 90%", "motion": "turns NO₃ groups"}, {"frequency_cm-1": 243, "symmetry": "Eu", "relative_intensity": null, "raman_active": false, "kinetic_energy": "O 71%, N 16%", "motion": "shifts NO₃ groups"}, {"frequency_cm-1": 244, "symmetry": "Tg", "relative_intensity": null, "raman_active": true, "kinetic_energy": "O 78%, N 22%", "motion": "shifts NO₃ groups"}, {"frequency_cm-1": 262, "symmetry": "Tu", "relative_intensity": 7, "raman_active": false, "kinetic_energy": "O 47%, Ni 41%", "motion": "stretches Ni–O"}, {"frequency_cm-1": 284, "symmetry": "Tu", "relative_intensity": 1, "raman_active": false, "kinetic_energy": "O 56%, Ni 33%", "motion": "stretches Ni–O"}, {"frequency_cm-1": 287, "symmetry": "Tg", "relative_intensity": null, "raman_active": true, "kinetic_energy": "O 99%", "motion": "turns NO₃ groups"}, {"frequency_cm-1": 303, "symmetry": "Ag", "relative_intensity": null, "raman_active": true, "kinetic_energy": "O 100%", "motion": "turns NO₃ groups"}, {"frequency_cm-1": 334, "symmetry": "Tu", "relative_intensity": 0, "raman_active": false, "kinetic_energy": "O 71%, Ni 28%", "motion": "turns NO₃ groups"}, {"frequency_cm-1": 368, "symmetry": "Au", "relative_intensity": null, "raman_active": false, "kinetic_energy": "O 59%, Ni 41%", "motion": "turns NO₃ groups"}, {"frequency_cm-1": 763, "symmetry": "Eg", "relative_intensity": null, "raman_active": true, "kinetic_energy": "O 94%", "motion": "bends NO₃ groups"}, {"frequency_cm-1": 765, "symmetry": "Eu", "relative_intensity": null, "raman_active": false, "kinetic_energy": "O 94%", "motion": "bends NO₃ groups"}, {"frequency_cm-1": 767, "symmetry": "Tg", "relative_intensity": null, "raman_active": true, "kinetic_energy": "O 94%", "motion": "bends NO₃ groups"}, {"frequency_cm-1": 770, "symmetry": "Tg", "relative_intensity": null, "raman_active": true, "kinetic_energy": "O 92%", "motion": "bends NO₃ groups"}, {"frequency_cm-1": 771, "symmetry": "Tu", "relative_intensity": 0, "raman_active": false, "kinetic_energy": "O 93%", "motion": "bends NO₃ groups"}, {"frequency_cm-1": 778, "symmetry": "Tu", "relative_intensity": 0, "raman_active": false, "kinetic_energy": "O 88%", "motion": "bends NO₃ groups"}, {"frequency_cm-1": 784, "symmetry": "Tu", "relative_intensity": 0, "raman_active": false, "kinetic_energy": "N 73%, O 27%", "motion": "bends NO₃ groups"}, {"frequency_cm-1": 785, "symmetry": "Ag", "relative_intensity": null, "raman_active": true, "kinetic_energy": "N 78%, O 22%", "motion": "bends NO₃ groups"}, {"frequency_cm-1": 786, "symmetry": "Tg", "relative_intensity": null, "raman_active": true, "kinetic_energy": "N 77%, O 23%", "motion": "bends NO₃ groups"}, {"frequency_cm-1": 787, "symmetry": "Au", "relative_intensity": null, "raman_active": false, "kinetic_energy": "N 77%, O 23%", "motion": "bends NO₃ groups"}, {"frequency_cm-1": 1105, "symmetry": "Tg", "relative_intensity": null, "raman_active": true, "kinetic_energy": "O 100%", "motion": "stretches N–O symmetrically"}, {"frequency_cm-1": 1107, "symmetry": "Tu", "relative_intensity": 0, "raman_active": false, "kinetic_energy": "O 100%", "motion": "stretches N–O symmetrically"}, {"frequency_cm-1": 1117, "symmetry": "Au", "relative_intensity": null, "raman_active": false, "kinetic_energy": "O 100%", "motion": "stretches N–O symmetrically"}, {"frequency_cm-1": 1118, "symmetry": "Ag", "relative_intensity": null, "raman_active": true, "kinetic_energy": "O 100%", "motion": "stretches N–O symmetrically"}, {"frequency_cm-1": 1373, "symmetry": "Eg", "relative_intensity": null, "raman_active": true, "kinetic_energy": "N 72%, O 28%", "motion": "stretches N–O antisymmetrically"}, {"frequency_cm-1": 1378, "symmetry": "Tu", "relative_intensity": 100, "raman_active": false, "kinetic_energy": "N 72%, O 28%", "motion": "stretches N–O antisymmetrically"}, {"frequency_cm-1": 1412, "symmetry": "Tg", "relative_intensity": null, "raman_active": true, "kinetic_energy": "N 72%, O 28%", "motion": "stretches N–O antisymmetrically"}, {"frequency_cm-1": 1427, "symmetry": "Eu", "relative_intensity": null, "raman_active": false, "kinetic_energy": "N 72%, O 28%", "motion": "stretches N–O antisymmetrically"}, {"frequency_cm-1": 1435, "symmetry": "Tu", "relative_intensity": 0, "raman_active": false, "kinetic_energy": "N 71%, O 29%", "motion": "stretches N–O antisymmetrically"}, {"frequency_cm-1": 1481, "symmetry": "Tg", "relative_intensity": null, "raman_active": true, "kinetic_energy": "N 69%, O 31%", "motion": "stretches N–O antisymmetrically"}]}, "structure": {"cell": {"a": 7.409}, "sites": [["Ni", "4a", 0, 0, 0], ["N", "8c", 0.322, 0.322, 0.322], ["O", "24d", 0.0572, 0.7046, 0.3179]], "relaxed_in": "r²SCAN+U (U = 2.4 eV on Ni)", "starting_structure": "a calculated one from the Open Quantum Materials Database"}, "ground_state": {"method": "r²SCAN+U", "program": "dft", "energy_above_hull_meV_per_atom": 0, "magnetic_order": "ferromagnetic", "kind_of_order_is_decided_in_this_method": false}, "notes_on_the_results": {"notes": ["The Born charges, as means over directions and each element's atoms, are 2.34 for Ni, 2.20 for N and −1.12 for O. A line's dipole needn't follow from the mean Born charges, since their principal values run from 0.27 to 3.16 for N and from −2.33 to −0.29 for O. A flat surface's strongest phonon polariton, at which the permittivity is −1, lies at 1456 cm⁻¹.", "The remaining notes are on the crystal's structure and ground state.", "The magnetic order is undecided, since the lowest states are too close to rank with confidence.", "The gap depends on the order: in r²SCAN+U and on the same k-points, another state, with opposed spins and no net moment, has a gap that is 0.08 eV wider."]}, "run_times": {"this_property": ["r²SCAN+U finite-difference Γ-point phonons with their ground state (36 atoms, 3×3×3 k-mesh, spin-polarised): 2.6 min on 16 vCPUs (AMD EPYC).", "r²SCAN+U single point with Berry-phase polarisation (36 atoms, 3×3×3 k-mesh, spin-polarised): 28 s on 4 vCPUs (Intel Xeon).", "r²SCAN+U single point with Berry-phase polarisation, 9 runs (36 atoms, 3×3×3 k-mesh, spin-polarised): 21 to 53 s each on 16 vCPUs (Intel Xeon), summing to 4.5 min.", "HSE06 single point (36 atoms, 2×2×2 k-mesh, spin-polarised): 26 s on 16 vCPUs (Intel Xeon).", "HSE06 DFPT permittivity and Born charges with their ground state (36 atoms, 2×2×2 k-mesh, further k-points of its own for the field's response, spin-polarised): 2.4 min on 32 vCPUs (Intel Xeon).", "Together these used 3.3 vCPU-hours."]}}